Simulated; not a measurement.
{"formula": "Y6PTe3S2", "space_group": "C2/m", "property": "plasma frequency and Fermi velocity", "method": {"name": "r²SCAN+rVV10", "program": "The DFT code and BoltzTraP2 26.3.1", "known_error": "In our tests on 28 metals, its plasma frequencies missed the measured ones by 13% in the median and were mostly too high, most of all in the magnets Fe and FeSn, at 1.7 and 2.6 times the measured."}, "notes": ["BoltzTraP2 interpolated the bands from 553 irreducible k-points. The sums over the Fermi surface are at 300 K, without spin–orbit coupling. The plasma frequency is Drude's, unscreened. All electrons are taken to have one mean free path λ, which isn't calculated. Correlations that make electrons heavier are left out."], "values": {"plasma_frequency_eV": 2.96, "rms_fermi_velocity_1e5_m_per_s": 5.27, "resistivity_times_mean_free_path_1e-16_ohm_m2": 31.1, "lowest_plasma_frequency_eV": 1.78, "highest_plasma_frequency_eV": 3.46, "resistivity_times_mean_free_path_along_best_axis_1e-16_ohm_m2": 23.5, "resistivity_times_mean_free_path_along_worst_axis_1e-16_ohm_m2": 72.7}, "structure": {"cell": {"a": 7.06, "b": 12.226, "c": 7.359, "beta": 108.64}, "sites": [["Y", "4i", 0.2607, 0, 0.7936], ["Y", "8j", 0.2333, 0.1649, 0.2057], ["P", "2a", 0, 0, 0], ["Te", "2d", 0, 0.5, 0.5], ["Te", "4h", 0, 0.1676, 0.5], ["S", "4g", 0, 0.3336, 0]], "relaxed_in": "r²SCAN+rVV10", "starting_structure": "a calculated one from the Alexandria database"}, "ground_state": {"method": "r²SCAN+rVV10", "program": "dft", "energy_above_hull_meV_per_atom": 19, "magnetic_order": "none"}, "notes_on_the_results": {"notes": ["The plasma frequency is 3.46 eV along b, 3.34 at 3° from a and 1.78 at 3° from the normal to the ab plane, with a root mean square of 2.96. On their own k-mesh, these sums have 0.30 states per eV and atom at the Fermi level.", "The resistivity times λ is 23.5 × 10⁻¹⁶ Ω m² along b, 24.9 at 2° from a and 72.7 at 2° from the normal to the ab plane, with a harmonic mean of 31.1."]}, "run_times": {"this_property": ["r²SCAN+rVV10 single point with band energies, 5 runs (12 atoms, 160 k-points): from 13 s (bands at 84 k-points) to 35 s (bands at 553 k-points) on 16 vCPUs (AMD EPYC), summing to 2.1 min.", "BoltzTraP2, band interpolation and Boltzmann transport, 3 runs (12 atoms, 5 bands): from 3 s (84 irreducible k-points) to 4 s (553 irreducible k-points) on 4 vCPUs (AMD EPYC), summing to 11 s.", "Together these used 34 vCPU-minutes."]}}